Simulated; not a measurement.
{"formula": "Ba2Lu2O5", "space_group": "Ima2", "property": "surface energy and band edges", "of": {"face": "(1 0 0)", "terminations": ["O, with Ba at 0.50 Å beneath it as cut", "LuO, with O at 1.87 Å beneath it as cut"]}, "method": {"name": "r²SCAN on a slab", "program": "dft"}, "notes": ["The cut breaks 5.2 Ba–O (2.71 Å) and 5.2 Lu–O (2.08 Å) bonds per nm², for the two new faces together.", "The slab's two sides differ, so its energy and stress are their means, and any pair of numbers is in the order of the terminations.", "The slab is bare and stoichiometric. A learned potential (PET-OMat) chose its cut.", "The remaining notes are on the crystal's structure and ground state.", "The gap in r²SCAN is typically 20 to 30% too narrow, by our tests."], "caution": "Some of these results are doubtful; see the notes after them.", "structure": {"cell": {"a": 16.55, "b": 6.312, "c": 6.132}, "sites": [["Ba", "8c", 0.1071, 0.0222, 0], ["Lu", "4a", 0, 0, 0.4933], ["Lu", "4b", 0.25, 0.5691, 0.0316], ["O", "4b", 0.25, 0.6412, 0.3651], ["O", "8c", 0.0113, 0.7456, 0.2461], ["O", "8c", 0.1373, 0.0642, 0.4721]], "relaxed_in": "r²SCAN", "starting_structure": "a calculated one from the Open Quantum Materials Database", "slab": {"atoms": 54, "thickness_A": 24.8, "surface_cell": {"a": 6.13, "b": 6.31, "gamma": 90.0}}}, "values": {"mean_surface_energy_J_per_m2": null, "ionisation_energy_eV": null, "electron_affinity_eV": null}, "ground_state": {"method": "r²SCAN", "program": "dft", "energy_above_hull_meV_per_atom": 36, "magnetic_order": "none"}, "notes_on_the_results": {"notes": ["As cut, the slab has an electric field inside, from a polar cut or from charge that passes between its sides, and it wasn't relaxed. Another termination of this face needn't have one. Such a field tilts a slab's levels, and makes its energy depend on its thickness. So its figures are unreliable, and none is given as a value.", "The remaining notes are on the crystal's structure and ground state.", "Another structure of this formula, one built by analogy in space group Pbam, lies 6 meV per atom below the crystal."], "on_the_method": {"known_error": "None applies, since it gives no value."}}, "run_times": {"this_property": ["The learned potential PET-OMat, first guess at the structure, which DFT may not use (18 atoms): 13 s on 4 vCPUs (AMD EPYC).", "The learned potential PET-OMat, screening and relaxations of candidate slabs, 5 runs (at most 128 atoms): from 1.7 min (1 face) to 4.7 min (12 faces) on 16 vCPUs, summing to 15 min.", "r²SCAN single point, 22 runs: from 21 s (36 atoms, 30 k-points) to 21 min (90 atoms, 42 k-points, cell with vacuum) on 16 vCPUs, summing to 81 min.", "r²SCAN single point, 3 runs (18 atoms): from 24 s (54 k-points) to 38 s (48 k-points) on 4 vCPUs (AMD EPYC), summing to 96 s.", "r²SCAN single point, 2 runs: 46 s (18 atoms, 63 k-points) and 67 s (36 atoms, 30 k-points) on 4 vCPUs (Intel Xeon 6975P-C).", "r²SCAN single point (18 atoms, 735 k-points): 5 s on one H100 GPU.", "r²SCAN relaxation in a fixed cell, 2 runs (4 k-points, cell with vacuum, 6 steps): 76 s (72 atoms) and 1.9 min (108 atoms) on 16 vCPUs (AMD EPYC).", "r²SCAN single point with band energies (108 atoms, 6 k-points, bands at 14 k-points, cell with vacuum): 3.7 min on 16 vCPUs (AMD EPYC).", "r²SCAN single point with band energies, 2 runs (18 atoms, 32 k-points, bands at 1 k-point): 14 to 19 s each on 4 vCPUs.", "HSE06 single point, 2 runs: 28 s (18 atoms, 32 k-points) and 2.1 min (72 atoms, 2 k-points, cell with vacuum) on 16 vCPUs (AMD EPYC).", "Together these used 28 vCPU-hours and 5 s of an H100.", "These runs were for 8 cuts of its faces together."]}}